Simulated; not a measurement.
{"series": "OH replaced by F, on 4H-SiC(0001), with one OH on each top Si atom", "what_changes": "the coverage", "about": "These values are gathered from the members' own records, and the series may have further members that aren't given here. A pair of members is compared in the methods that have both. The methods disagree on it if two put it in opposite orders, each by more than any stated margin, and it's otherwise too close to tell if one is within that margin. Signs are counted likewise. A percentage is null where the mean size is within the margin. Agreement between methods doesn't show that they're right.", "quantities": [{"quantity": "the mean energy of OH(surface) + HF(g) → F(surface) + H₂O(g), in eV", "methods_and_checks": ["r²SCAN+rVV10, on the lowest structures that a search on learned potentials and DFT's relaxations found. A mean or a change counts from the starting surface. RPBE, rev-vdW-DF2 and HSE06 are single points on the r²SCAN+rVV10 structures and lattice, and of those only rev-vdW-DF2 has dispersion. The cell keeps the untreated lattice, so a modified layer can be strained. Energies have no zero-point, thermal or spin–orbit terms, and none is a barrier. Against measurements, r²SCAN+rVV10 overbound atoms on metals by a mean 12% of their bonds (28% for halogens), where RPBE erred by 5%, and its shifts of levels were off by 38%. Both missed our marks. No binding energy was checked on a semiconductor. "]}, {"quantity": "the rise of the vacuum level over the slab's inside, in eV", "methods_and_checks": [{"for": ["1.0 per nm², or 1/12 for each (1×1) cell of the unreconstructed face", "3.1 per nm², or 1/4 for each (1×1) cell of the unreconstructed face", "6.1 per nm², or 1/2 for each (1×1) cell of the unreconstructed face"], "about": "r²SCAN+rVV10, on the lowest structures that a search on learned potentials and DFT's relaxations found. A mean or a change counts from the starting surface. RPBE, rev-vdW-DF2 and HSE06 are single points on the r²SCAN+rVV10 structures and lattice, and of those only rev-vdW-DF2 has dispersion. The cell keeps the untreated lattice, so a modified layer can be strained. Energies have no zero-point, thermal or spin–orbit terms, and none is a barrier. Against measurements, r²SCAN+rVV10 overbound atoms on metals by a mean 12% of their bonds (28% for halogens), where RPBE erred by 5%, and its shifts of levels were off by 38%. Both missed our marks. No binding energy was checked on a semiconductor. "}, {"for": ["9.2 per nm², or 3/4 for each (1×1) cell of the unreconstructed face", "12.2 per nm², or 1 for each (1×1) cell of the unreconstructed face"], "about": "r²SCAN+rVV10, on the lowest structures that a search on learned potentials and DFT's relaxations found. A mean or a change counts from the starting surface. RPBE, rev-vdW-DF2 and HSE06 are single points on the r²SCAN+rVV10 structures and lattice, and of those only rev-vdW-DF2 has dispersion. The cell keeps the untreated lattice, so a modified layer can be strained. Energies have no zero-point, thermal or spin–orbit terms, and none is a barrier. Against measurements, r²SCAN+rVV10 overbound atoms on metals by a mean 12% of their bonds (28% for halogens), where RPBE erred by 5%, and its shifts of levels were off by 38%. Both missed our marks. No binding energy was checked on a semiconductor. A rebuilt layer's shift of levels depends on the structure that its search ended in, which all the methods share. In 76 such layers a second search moved it by a mean 22% (0.24 eV) in r²SCAN+rVV10, and by up to 2 eV, with a change of sign. It moved 78 plain overlayers' shifts by a mean 4%, and seven of those by 0.05 to 0.5 eV."}], "members": [{"member": "1.0 per nm², or 1/12 for each (1×1) cell of the unreconstructed face", "note": "Its own record lists a doubt.", "r²SCAN+rVV10": 0.11, "RPBE": 0.11, "rev-vdW-DF2": 0.1, "HSE06": 0.12}, {"member": "3.1 per nm², or 1/4 for each (1×1) cell of the unreconstructed face", "note": "Its own record lists a doubt.", "r²SCAN+rVV10": 0.49, "RPBE": 0.48, "rev-vdW-DF2": 0.47, "HSE06": 0.51}, {"member": "6.1 per nm², or 1/2 for each (1×1) cell of the unreconstructed face", "note": "Its own record lists a doubt.", "r²SCAN+rVV10": 0.87, "RPBE": 0.84, "rev-vdW-DF2": 0.83, "HSE06": 0.91}, {"member": "9.2 per nm², or 3/4 for each (1×1) cell of the unreconstructed face", "note": "Its own record lists a doubt.", "RPBE": 1.57, "rev-vdW-DF2": 1.57, "HSE06": 1.69}, {"member": "12.2 per nm², or 1 for each (1×1) cell of the unreconstructed face", "note": "Its own record lists a doubt.", "RPBE": 2.48, "rev-vdW-DF2": 2.48, "HSE06": 2.65}]}, {"quantity": "the energy to take off SiF(g), in eV", "methods_and_checks": ["r²SCAN+rVV10. Each value is one local removal from the lowest structure that a search found, with ligands from within 5 Å. What stays behind was only relaxed, so a value is an upper bound, and can jump by several eV between members with the atom that was within reach and how well its hole heals. All the methods share those structures, so their agreement doesn't make such a jump a trend in etching. None has been checked against a measurement. RPBE, rev-vdW-DF2 and HSE06 are single points on the r²SCAN+rVV10 structures and lattice, and of those only rev-vdW-DF2 has dispersion. The cell keeps the untreated lattice, so a modified layer can be strained. Energies have no zero-point, thermal or spin–orbit terms, and none is a barrier."], "members": [{"member": "1.0 per nm², or 1/12 for each (1×1) cell of the unreconstructed face", "note": "Bonds cut: 3 C–Si. It had 1 of its 1 ligand already. For this product no atom was tried with its neighbours' ligands, which could cost less. Its own record lists a doubt.", "r²SCAN+rVV10": 9.75, "RPBE": 8.38, "rev-vdW-DF2": 9.37, "HSE06": 9.56}, {"member": "3.1 per nm², or 1/4 for each (1×1) cell of the unreconstructed face", "note": "Bonds cut: 3 C–Si. It had 1 of its 1 ligand already. For this product no atom was tried with its neighbours' ligands, which could cost less. Its own record lists a doubt.", "r²SCAN+rVV10": 9.7, "RPBE": 8.37, "rev-vdW-DF2": 9.32, "HSE06": 9.53}, {"member": "6.1 per nm², or 1/2 for each (1×1) cell of the unreconstructed face", "note": "Bonds cut: 3 C–Si. It had 1 of its 1 ligand already. For this product no atom was tried with its neighbours' ligands, which could cost less. Its own record lists a doubt.", "r²SCAN+rVV10": 9.69, "RPBE": 8.36, "rev-vdW-DF2": 9.31, "HSE06": 9.51}, {"member": "9.2 per nm², or 3/4 for each (1×1) cell of the unreconstructed face", "note": "Bonds cut: 3 C–Si. It had 1 of its 1 ligand already. For this product no atom was tried with its neighbours' ligands, which could cost less. Its own record lists a doubt.", "RPBE": 8.36, "rev-vdW-DF2": 9.28, "HSE06": 9.48}, {"member": "12.2 per nm², or 1 for each (1×1) cell of the unreconstructed face", "note": "Bonds cut: 3 C–Si. It had 1 of its 1 ligand already. For this product no atom was tried with its neighbours' ligands, which could cost less. Its own record lists a doubt.", "RPBE": 8.35, "rev-vdW-DF2": 9.26, "HSE06": 9.46}]}, {"quantity": "the energy to take off SiF₄(g), in eV", "methods_and_checks": ["r²SCAN+rVV10. Each value is one local removal from the lowest structure that a search found, with ligands from within 5 Å. What stays behind was only relaxed, so a value is an upper bound, and can jump by several eV between members with the atom that was within reach and how well its hole heals. All the methods share those structures, so their agreement doesn't make such a jump a trend in etching. None has been checked against a measurement. RPBE, rev-vdW-DF2 and HSE06 are single points on the r²SCAN+rVV10 structures and lattice, and of those only rev-vdW-DF2 has dispersion. The cell keeps the untreated lattice, so a modified layer can be strained. Energies have no zero-point, thermal or spin–orbit terms, and none is a barrier."], "members": [{"member": "6.1 per nm², or 1/2 for each (1×1) cell of the unreconstructed face", "note": "Bonds cut: 3 C–Si, 1 Si–O and 4 Si–F. It had none of its 4 ligands, and took 4 from other atoms. Its own record lists a doubt.", "r²SCAN+rVV10": 9.61, "RPBE": 7.73, "rev-vdW-DF2": 9.02, "HSE06": 8.84}, {"member": "9.2 per nm², or 3/4 for each (1×1) cell of the unreconstructed face", "note": "Bonds cut: 3 C–Si and 3 Si–F. It had 1 of its 4 ligands, and took 3 from other atoms. Its own record lists a doubt.", "RPBE": 7.31, "rev-vdW-DF2": 8.52, "HSE06": 8.52}, {"member": "12.2 per nm², or 1 for each (1×1) cell of the unreconstructed face", "note": "Bonds cut: 3 C–Si and 3 Si–F. It had 1 of its 4 ligands, and took 3 from other atoms. Its own record lists a doubt.", "RPBE": 7.59, "rev-vdW-DF2": 8.74, "HSE06": 8.75}]}, {"quantity": "the energy to take off CF₄(g), in eV", "methods_and_checks": ["r²SCAN+rVV10. Each value is one local removal from the lowest structure that a search found, with ligands from within 5 Å. What stays behind was only relaxed, so a value is an upper bound, and can jump by several eV between members with the atom that was within reach and how well its hole heals. All the methods share those structures, so their agreement doesn't make such a jump a trend in etching. None has been checked against a measurement. RPBE, rev-vdW-DF2 and HSE06 are single points on the r²SCAN+rVV10 structures and lattice, and of those only rev-vdW-DF2 has dispersion. The cell keeps the untreated lattice, so a modified layer can be strained. Energies have no zero-point, thermal or spin–orbit terms, and none is a barrier."], "members": [{"member": "6.1 per nm², or 1/2 for each (1×1) cell of the unreconstructed face", "note": "Bonds cut: 4 C–Si and 4 Si–F. It had none of its 4 ligands, and took 4 from other atoms. Its own record lists a doubt.", "r²SCAN+rVV10": 16.84, "RPBE": 14.29, "rev-vdW-DF2": 15.75, "HSE06": 15.86}, {"member": "9.2 per nm², or 3/4 for each (1×1) cell of the unreconstructed face", "note": "Bonds cut: 4 C–Si and 4 Si–F. It had none of its 4 ligands, and took 4 from other atoms. Its own record lists a doubt.", "RPBE": 12.96, "rev-vdW-DF2": 14.33, "HSE06": 14.54}, {"member": "12.2 per nm², or 1 for each (1×1) cell of the unreconstructed face", "note": "Bonds cut: 4 Si–F and 4 C–Si. It had none of its 4 ligands, and took 4 from other atoms. Its own record lists a doubt.", "RPBE": 12.87, "rev-vdW-DF2": 14.21, "HSE06": 14.41}]}]}